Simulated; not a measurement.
{"formula": "Cs2Li2CoO4", "space_group": "P-1", "property": "relaxed structure and formation energy", "method": {"name": "r²SCAN+U (U = 2.3 eV on Co)", "program": "dft", "known_error": "On oxides and halides with a U in our tests, it missed measured formation enthalpies by 0.03 eV per atom and volumes by 1% on average. Its competing phases and elements may have used any of our builds. Put on one zero, their energies agreed within 0.13 meV per atom in nine of ten, but about one magnetic run in fifty ended in another state."}, "notes": ["The hull is built from a list of measured and predicted phases of these elements, in the same method. Most of those were relaxed by a learned potential and then loosely by DFT, which in a few left the potential's cell as it was.", "The energies of the metals with a U, and of O₂, F₂ and Cl₂, each have a shift that is fitted to measured formation enthalpies.", "A label such as Cs1 counts that element's sites, in the structure's order.", "The formation energy is relative to bcc Cs, bcc Li, Co's fitted energy and O₂'s fitted energy.", "Our list of phases has no other structure of this formula, so none was compared.", "In our tests on oxides, the gap in r²SCAN with a U missed measured ones by 0.5 eV on average, and was about as often too wide as too narrow.", "r²SCAN+U can choose the wrong magnetic order, or give one to a crystal that really has none."], "values": {"formation_energy_eV_per_atom": -1.615, "energy_above_hull_meV_per_atom": 3, "band_gap_eV": 1.95, "gap_is_direct": true, "least_direct_gap_eV": 1.95, "density_g_per_cm3": 4.49, "volume_Å3_per_atom": 16.55, "magnetic_order": "antiferromagnetic", "kind_of_order_is_decided_in_this_method": false, "net_moment_μB_per_formula_unit": 0.0, "dimensions_of_bonding": 3, "is_polar": false, "nearest_neighbours_Å": {"Co–O": 1.76, "Li–O": 1.91, "Cs–O": 2.9}, "neighbours": {"Cs1": "9 O at 3.05 to 3.52 Å and 6 Li at 3.10 to 3.60 Å [1 more O at 3.81 Å]", "Cs2": "6 O at 2.90 to 3.42 Å [1 more O at 3.70 Å]", "Li1 and Li2": "4 O at 1.91 to 2.14 Å [LiO₄, with angles of 90 to 128°]", "Co": "4 O at 1.76 to 1.84 Å [CoO₄ tetrahedron, angles 102 to 115°]", "O1 and O3": "1 Co at 1.83 to 1.84 Å, 3 Li at 1.95 to 2.14 Å and 2 Cs at 3.05 to 3.20 Å", "O2": "1 Co at 1.76 Å and 6 Cs at 2.90 to 3.52 Å", "O4": "1 Co at 1.80 Å, 2 Li at 1.91 and 2.00 Å and 4 Cs at 3.04 to 3.39 Å"}, "shortest_distances_of_other_pairs_Å": {"Li–Li": 2.52, "Li–Co": 2.54, "Cs–Cs": 3.5, "Cs–Co": 3.55}, "lowest_mixture_of_other_formulas": [{"formula": "Cs6Co2O7", "space_group": "P2_1/c", "share_of_atoms": 0.521, "formation_energy_eV_per_atom": -1.422, "structure_is_from": "the Materials Project"}, {"formula": "Li2O", "space_group": "Fm-3m", "share_of_atoms": 0.271, "formation_energy_eV_per_atom": -2.031, "structure_is_from": "the Materials Project"}, {"formula": "LiCoO2", "space_group": "R-3m", "share_of_atoms": 0.167, "formation_energy_eV_per_atom": -1.699, "structure_is_from": "the Materials Project"}, {"formula": "CsO2", "space_group": "C2/c", "share_of_atoms": 0.042, "formation_energy_eV_per_atom": -1.056, "structure_is_from": "our own calculations"}], "energy_above_that_mixture_meV_per_atom": 3}, "structure": {"cell": {"a": 5.716, "b": 5.846, "c": 9.289, "alpha": 84.14, "beta": 74.86, "gamma": 87.01}, "sites": [["Cs", "2i", 0.0117, 0.149, 0.2865], ["Cs", "2i", 0.2815, 0.7232, 0.0216], ["Li", "2i", 0.1985, 0.5878, 0.4216], ["Li", "2i", 0.4211, 0.1856, 0.4458], ["Co", "2i", 0.3631, 0.318, 0.7088], ["O", "2i", 0.1372, 0.3572, 0.5997], ["O", "2i", 0.2401, 0.202, 0.8947], ["O", "2i", 0.3978, 0.8629, 0.4026], ["O", "2i", 0.476, 0.4266, 0.2874]], "relaxed_in": "r²SCAN+U (U = 2.3 eV on Co)", "before_relaxation": {"source": "a calculated one from the Open Quantum Materials Database", "space_group": "P-1", "cell": {"a": 5.71, "b": 5.829, "c": 9.18, "alpha": 83.97, "beta": 74.74, "gamma": 87.06}, "sites": [["Cs", "2i", 0.0125, 0.1516, 0.2842], ["Cs", "2i", 0.2837, 0.724, 0.0218], ["Li", "2i", 0.199, 0.5897, 0.4197], ["Li", "2i", 0.4186, 0.1865, 0.4471], ["Co", "2i", 0.3608, 0.3161, 0.713], ["O", "2i", 0.136, 0.3541, 0.601], ["O", "2i", 0.2346, 0.2035, 0.9024], ["O", "2i", 0.3979, 0.8668, 0.3976], ["O", "2i", 0.4782, 0.4273, 0.2831]]}}, "notes_on_the_results": {"notes": ["DFT reaches this structure both by itself and after a learned potential has taken the relaxation's first steps. No distortion of lower symmetry was looked for, except any that an order of spins or orbitals brings, so the crystal may be unstable against one.", "Through its 4 O, each Li shares edges with 2 Li and 1 Co, and corners with 3 Li (Li–O–Li 107 to 149°) and 2 Co. Through its 4 O, Co shares edges with 2 Li, and corners with 4 Li. That count leaves out Cs.", "The relaxed crystal is itself among the listed phases, one from OQMD.", "Occupations of the d shells' natural orbitals, out of 1 for each spin, with U = 2.3 eV on Co: Co, majority 1.00 × 2, 0.99 × 3 and minority 0.44 × 2, 0.42, 0.32, 0.31.", "The band gap is direct, at the zone-boundary point k = (0, 0, 0.5). The conduction bands are as low at a point near k = (0.19, −0.05, 0.54), to within 0.01 eV. Here k is in the reciprocal axes of the conventional cell."]}, "run_times": {"relaxation_and_ground_state": ["The learned potential PET-OMat, first guess at the structure, which DFT may not use (18 atoms): 12 s on 4 vCPUs (AMD EPYC).", "r²SCAN+U single point, 26 runs (spin-polarised): from 6 s (18 atoms, 40 k-points, light settings) to 83 s (18 atoms, 150 k-points) on 16 vCPUs (Intel Xeon), summing to 7.4 min.", "r²SCAN+U single point (18 atoms, 36 k-points, light settings): 15 s on 4 vCPUs (Intel Xeon).", "r²SCAN+U relaxation, 2 runs (18 atoms, spin-polarised): 18 s (24 k-points, 4 steps) and 30 s (32 k-points, 6 steps) on 16 vCPUs (Intel Xeon).", "r²SCAN+U single point with band energies, 2 runs (18 atoms, 150 k-points, spin-polarised): 52 s (bands at 22 k-points) and 1.8 min (bands at 146 k-points) on 16 vCPUs (Intel Xeon).", "Together these used 2.9 vCPU-hours."]}}